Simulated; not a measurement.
{"formula": "Na3Ce2NpN6", "space_group": "C2/m", "property": "refractive index and optical absorption", "method": {"name": "r²SCAN by independent particles, moved to HSE06's gap, without excitons, local fields, phonons or spin–orbit coupling", "program": "dft", "known_error": "In our tests on 54 crystals with direct gaps over 1.2 eV, it missed the refractive index measured below the gap by 3% on average, while Abbe numbers were about a quarter too high, and absorption near the edge was often only half the measured."}, "notes": ["The onsets share the error of HSE06's gap. In our three tests on gaps that end in an empty f level, HSE06 without spin–orbit coupling lay 0 to 1.1 eV above the measured optical gap.", "Coordinates of k are in the reciprocal axes of the conventional cell.", "The remaining notes are on the crystal's structure and ground state.", "With spin–orbit coupling a gap in r²SCAN is usually too narrow, so it needn't be nearer the real one than the gap without."], "caution": "Some of these results are doubtful; see the notes after them.", "values": {"refractive_index_at_long_wavelengths": 2.6, "electronic_permittivity": 6.78, "refractive_index_at_589_nm": 2.84, "refractive_index_at_589_nm_by_polarisation": {"perpendicular to the ab plane": 2.37, "along a": 3.05, "along b": 3.05}, "birefringence_at_long_wavelengths": 0.55, "birefringence_at_589_nm": 0.68, "abbe_number": null, "onset_of_direct_absorption_at_1_per_μm_eV": 2.75, "onset_above_band_gap_eV": 0.34, "onset_of_direct_absorption_at_10_per_μm_eV": 3.05, "direct_absorption_at_589_nm_per_μm": 0, "efficiency_of_an_ideal_solar_cell_0.5_μm_thick_by_direct_absorption_percent": 7.7}, "structure": {"cell": {"a": 6.109, "b": 10.603, "c": 5.95, "beta": 109.89}, "sites": [["Na", "2a", 0, 0, 0], ["Na", "4g", 0, 0.3422, 0], ["Ce", "4h", 0, 0.167, 0.5], ["Np", "2d", 0, 0.5, 0.5], ["N", "4i", 0.2569, 0, 0.6842], ["N", "8j", 0.2133, 0.3483, 0.6877]], "relaxed_in": "r²SCAN", "starting_structure": "a calculated one from the Alexandria database"}, "ground_state": {"method": "r²SCAN", "program": "dft", "energy_above_hull_meV_per_atom": 17, "magnetic_order": "none"}, "notes_on_the_results": {"notes": ["Every transition is moved up by 1.42 eV, which makes the least direct gap 2.46 eV, as in HSE06. The band gap in HSE06 is 2.41 eV, and without phonons nothing is absorbed between the two.", "The transition across r²SCAN's least direct gap, at the zone-boundary point k = (0, 0, 0.5), is forbidden or nearly so: its Kane energy 2|p|²/m is under 0.01 eV. The first transition at that point whose mean Kane energy is 1 eV or more lies 2.54 eV higher.", "Some polarisation reaches 1 per μm at 2.64 eV, and at 2.78 eV all of them do, a spread of 0.14 eV. The first polarisation lies nearly perpendicular to the ab plane and the last at 7° from a, 88° apart.", "Up to 9 eV, the mean ε₂, smoothed by 0.1 eV, has peaks of 7.1 at 3.4 eV, 7.1 at 3.9 eV and 7.6 at 5.2 eV.", "The mean index rises by 0.2698 from 656 to 486 nm, for an Abbe number of 6.8, which doesn't count, since the crystal absorbs at or near those wavelengths.", "Sunlight (AM1.5G) offers 7.4 mA/cm² above the band gap of 2.41 eV, of which a film 500 nm thick on a mirror, with no reflection at its front, absorbs 4.0 by direct transitions. With only the radiative loss of a perfect absorber with that gap, a film's efficiency would be 7.7%. That is as uncertain as the absorption near the edge.", "The shift exceeds the gap that it corrects, so the strength of the absorption near the edge is uncertain. With an empty 5f shell, the real absorption can begin far under HSE06's gap. UO₃'s begins about 1 eV under it (Wei et al., Chem. Sci. 16, 6744, 2025), and uranyl salts absorb from 2.5 eV (Skrodzki et al., Sci. Rep. 8, 11629, 2018), though our HSE06 gives UO₂F₂ a gap of 5.0 eV. If p, d or f levels of Np form a band edge, spin–orbit coupling mixes them, which can brighten a weak or forbidden transition, though not one that parity forbids, and can shrink the spread between polarisations. r²SCAN misplaces the f levels of Ce and Np, so the transitions from or to them are unreliable.", "Spin–orbit coupling, which is left out, narrows the least direct gap by 0.28 eV, and may move the onsets by as much.", "The remaining notes are on the crystal's structure and ground state.", "At its size, the gap in r²SCAN is typically 20 to 40% too narrow, by our tests, and can be under half the real one."]}, "run_times": {"this_property": ["HSE06 single point with band energies (12 atoms, 100 k-points, bands at 6 k-points): 75 s on 16 vCPUs (AMD EPYC).", "r²SCAN single point with independent-particle optics, 2 runs (12 atoms, 96 k-points): 29 s (1 k-point for the optics, 53 empty bands) and 13 min (75 empty bands, k·p interpolation between the k-points) on 4 vCPUs (Intel Xeon).", "Together these used 73 vCPU-minutes."]}}